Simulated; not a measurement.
{"formula": "AgBiCr2O8", "space_group": "I-4", "property": "point defect", "of": {"defect": "P on Cr's site", "site": ["Cr", "2d", 0, 0.5, 0.75]}, "method": {"name": "r²SCAN supercell at one k-point, searched from several starting structures in PBEsol, corrected for its size, and set against HSE06's band edges", "program": "VASP 6.6.1, with our DFT code for the band edges and the permittivity, and pydefect 0.10.1 for the correction", "known_error": "Twenty-four acceptors' levels were 0.26 eV from measured ones on average, and mostly too deep; formation energies were 0.5 eV off for Schottky and Frenkel pairs, nearly all in halides, and a like calculation of neutral oxygen vacancies was 0.8 eV off."}, "notes": ["Only the nearest neighbours are listed, so longer bonds may be left out. In such a compound of Bi and Cr, HSE06's gap may be too wide as well as too narrow, and the levels' depths err with it. The edges' error also passes into the formation energies of charged states, and of those with a shallow or localised carrier.", "The remaining notes are on the crystal's structure and ground state.", "The gap in r²SCAN is typically 20 to 30% too narrow, by our tests.", "With spin–orbit coupling a gap in r²SCAN is usually too narrow, so it needn't be nearer the real one than the gap without."], "caution": "Some of these results are doubtful; see the notes after them.", "structure": {"cell": {"a": 5.069, "c": 11.626}, "sites": [["Ag", "2a", 0, 0, 0], ["Bi", "2c", 0, 0.5, 0.25], ["Cr", "2b", 0, 0, 0.5], ["Cr", "2d", 0, 0.5, 0.75], ["O", "8g", 0.1232, 0.2398, 0.4201], ["O", "8g", 0.1295, 0.7435, 0.8259]], "relaxed_in": "r²SCAN", "starting_structure": "a measured one from the Crystallography Open Database"}, "values": {"host_band_gap_eV": 2.54, "stable_charges": [-1], "further_charges_may_be_stable": true, "transition_levels": [], "formation_energy_with_fermi_level_at_valence_band_top_eV": {"-1": 2.22}, "formation_energy_with_fermi_level_in_mid_gap_eV": 0.95, "growth_for_these_energies": {"chemical_potentials_from_elements_at_0_K_eV": {"P": -7.42, "Cr": -5.34}, "in_equilibrium_with": ["solid Ag₂CrO₄ from the Materials Project", "solid Bi₆Cr₂O₁₅ from the Materials Project", "solid CrO₂ from the Materials Project", "solid BiPO₄ from the Materials Project"]}}, "ground_state": {"method": "r²SCAN", "program": "our DFT code", "energy_above_hull_meV_per_atom": 0, "magnetic_order": "none"}, "notes_on_the_results": {"notes": ["By its imaginary polar vibration the perfect crystal would distort at 0 K, and these numbers are for the undistorted form.", "Charges from +1 to −1 were calculated, in a supercell of 60 atoms whose images lie 9.9 Å apart. There, at one mean-value k-point, away from Γ, VASP relaxed 13 defect structures with PBEsol, and then, with r²SCAN, the best at each charge that the defect held. A relaxation stops, often at its first step in the second functional, once it is predicted to gain under 4 meV more in the first or 8 meV in the second, and that gain is counted. One that runs out of steps may have up to 50 meV left. The size correction (after Kumagai and Oba) uses a static permittivity taken as 139 to over 200 by axis. In our DFT code's perturbation theory with r²SCAN a polar vibration is imaginary, at 24i cm⁻¹, so the crystal has no static permittivity of its own, and that vibration is taken as real and very soft. Of two sites it is on the one that is lowest at a charge of −1, by 0.17 eV in PBEsol. Its other charges were started only there, and on another site its levels may differ.", "Aligned by the mean electrostatic potential, HSE06's valence-band top lies 0.71 eV below r²SCAN's, and its conduction-band bottom 0.32 eV above r²SCAN's, whose gap is 1.52 eV with the supercell's settings. These values leave out spin–orbit coupling, which narrows the ground state's gap by 0.21 eV. Unless it is said below, a deep level stays put while those edges move, so its depth changes by that edge's shift.", "It isn't known whether the defect can turn positive.", "At a charge of −1, it has 4 O at 1.55 Å, where Cr had 4 O at 1.65 Å. At a charge of 0 the defect has the localised hole. 53% of its orbital is on one Ag, with 26% in all on two O, up to 4.6 Å away. The Ag's 8 bonds to O, of 2.46 to 2.62 Å, change by between −0.43 and +0.32 Å. The Ag moves 0.34 Å relative to those neighbours.", "At a charge of +1 it or the atoms near it can rearrange, but the best such structure that was found misses being stable by 0.19 eV where it comes nearest: it has 5 O at 1.52 to 1.72 Å, where Cr had 4 O at 1.65 Å, and lies 0.8 Å off the site, and one O atom has moved 0.9 Å towards the defect's site, and two O have formed a bond of 1.54 Å.", "By these energies the crystal can't form from O₂ at 1000 K and 1 bar (−1.10 eV for O), so the growth that needs the least of that gas is taken, whether or not it is the best.", "The following capture's numbers are only for information, and aren't settled, since the energy of one of its two charges isn't. At a charge of 0 the defect can capture an electron from the conduction-band bottom, which frees 2.08 eV. The atoms then move, by 5.1 amu^½ Å in mass-weighted distance, and give 0.70 eV to phonons, so the emission peaks at 1.38 eV. Of that relaxation, 0.27 eV is the correction for the cell's size, mostly for the ions' polarisation beyond it. The motion and its forces are only those within the cell. By the forces that set off that motion, the phonons' mean energy is 48 meV, and so the Huang–Rhys factor is 15. That makes the band 0.43 eV wide at half its height in the cold, and 0.51 eV at 300 K. The two states' parabolas cross 0.67 eV up, which is the classical barrier to capture without light. Any error in HSE06's gap passes into these energies.", "A hole traps itself beside it by 0.46 eV, and in the perfect crystal by 0.42 eV, so the defect hardly binds it, and the energy and levels at a charge of 0 aren't counted.", "These numbers aren't settled, and are only for information. With the Fermi level at the valence-band top, the formation energy came out at 1.95 eV at a charge of +1 and 1.75 eV at 0. A localised carrier's energy is from an orbital of the distorted cell without it, and moves with its band edge from r²SCAN to HSE06. Counted from the valence-band top, the runs put the level (0/−1) at 0.46 eV.", "With the Fermi level less than 0.32 eV below the conduction-band bottom its energy is below zero, so it would form until it had pushed the Fermi level back."]}, "run_times": {"this_property": ["Our DFT code, r²SCAN single point (12 atoms, 75 k-points): 8 s on 4 vCPUs (Intel Xeon).", "Our DFT code, HSE06 single point with band energies (12 atoms, 75 k-points, bands at 5 k-points): 2.1 min on 16 vCPUs (Intel Xeon).", "Our DFT code, r²SCAN single point with band energies (12 atoms, 128 k-points, bands at 4 k-points): 11 s on 4 vCPUs (Intel Xeon).", "Our DFT code, r²SCAN DFPT Γ-point phonons, permittivity and Born charges with their ground state (12 atoms, 128 k-points, further k-points of its own for the field's response): 30 s on 16 vCPUs (AMD EPYC).", "Our DFT code, r²SCAN DFPT Γ-point phonons with their ground state (12 atoms, 432 k-points): 62 s on 16 vCPUs (AMD EPYC).", "pydefect, finite-size charge corrections, 16 runs: 2 to 4 s each on 4 vCPUs (AMD EPYC), summing to 46 s.", "Its runs, timed or not, include those on the perfect crystal, and any on an element, but not those behind its hull of competing phases."]}}